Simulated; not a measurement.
{"property": "XPS core-level shifts at a defect", "host": "rock-salt MgO", "formula": "MgO", "space_group": "Fm-3m", "defect": "B on a site of Mg next to Ga on a site of Mg", "symbol": "B_Mg–Ga_Mg(+2)", "charge": 2, "series": ["Core-level shifts of B in rock-salt MgO", "Core-level shifts of Ga in rock-salt MgO", "Core-level shifts of the host's atoms around a guest on a site of Mg next to Ga on a site of Mg in rock-salt MgO"], "method": "Every value is calculated by DFT, and not measured, in the plane-wave PAW program VASP 6.6.1. The cell has 160 sites, on a lattice from r²SCAN in our DFT code, with one mean-value k-point, a cutoff of 410 eV, a finer grid for the density than usual and the PAW files B_GW, Ga_d_GW, Mg_GW and O. The start is the lowest state of this charge in an earlier search of many sites, shapes and spins, in r²SCAN and HSE06. Its relaxation is in the meta-GGA r²SCAN, as a closed shell. That state's bonds, charges and core levels are used to choose at most three atoms, within 5.5 Å of the defect. On that structure, r²SCAN, the screened hybrid HSE06 and the GGA PBEsol give each one's binding energy as the difference of two total energies (ΔSCF), without and with a whole core hole. Its electron leaves the cell, the valence electrons relax, and the atoms and the other core electrons are held. The hole has no spin, and there is no spin–orbit coupling. Such an energy holds a constant of the PAW file, so only its shift is given, from a reference in the same supercell. Our own code aligns each cell with the perfect one by its far atoms' core levels, and takes out the potential of a charged defect's images, as Kumagai and Oba's point charges (Phys. Rev. B 89, 195205) in the crystal's calculated static permittivity. Bader charges are from critic2, with the smooth valence density summed in the whole density's basins, so they can differ from all-electron ones. The warm-ups start from neutral atoms' density, which in a charged cell draws a harmless warning from VASP's mixer (BRMIX).", "definitions": "A positive shift is to a higher binding energy. It's that between two peaks of one sample, with one Fermi level, in the limit of few defects. A defect that moves the Fermi level also moves all the peaks together, which isn't counted. A charged defect's own potential is counted, with no screening by free carriers or by a nearby defect of the other sign. The initial-state part is from the Kohn–Sham core level in the ground state, and the screening part is the rest, which is negative where the electrons screen the hole better than at the reference. The final state is the one that an SCF with a closed shell reached, and there are no satellites, widths or intensities. Few atoms lie beside a dilute defect, so a shift doesn't show that its peak could be seen. A small v is a vacancy.", "lab_check": "This method missed its lab check, whose mark was a mean miss of 25%. On 36 shifts of a host's atom with one or two known bonds changed, r²SCAN's mean miss was 0.63 eV, or 56% of the measured shifts' mean size (59% in HSE06 and 52% in PBEsol). Of the 34 that were measured at 0.3 eV or more, it gave 33 the right sign and 1 almost no shift, but it gave the smaller shift of Si–H in silicon the wrong sign. All are lines of O, C, Si, Ge or As, so no metal's line was checked, and none was measured at a lone defect in a bulk crystal. They are of the same bond at a surface, at an interface or in a film, where its strain, screening and charge differ. Our shift was too large in 13 of the 14 where our defect was charged (mostly O–H), and too small in 15 of the 22 where it was neutral. On 6 shifts between two forms of a guest, mostly in heavily doped or implanted samples, r²SCAN's mean miss was 2.55 eV (89%), with every sign right. Most of that miss is from two shifts in SiO₂ between forms of opposite charge, which it made about 2.5 times too large.", "known_error": "In our tests in r²SCAN, a cell about twice as large moved 35 shifts at 16 charged defects by a mean 0.02 eV (1.5% of their mean size) and at most 0.08, and 12 shifts at 6 neutral ones by a mean 0.04 eV (6%) and at most 0.15, at a deep defect in silicon. A cutoff of 600 eV with harder PAW files for the light elements moved 20 shifts by a mean 0.01 eV (0.7%). Like atoms' core levels in the perfect cells differ by up to 0.04 eV, and mostly by under 0.01, so a shift of under 0.1 eV means little. Searching 61 defects again, with three times the random moves, found a lower state at 7 of their 183 stable charges (4%).", "notes": ["In our test on one pair of gas molecules, the frozen core of this PAW file for B made the B 1s shift 7% larger than all-electron ΔSCF's in PySCF."], "lines": [{"line": "B 1s", "atom": "B1", "which": "the defect's own B", "neighbours_in_r²SCAN": "3 O at 1.41 Å and 3 Mg at 2.44 Å", "Bader_charge_in_r²SCAN_e": 2.36, "against": "the line of B_Mg(+1) in the same crystal", "shift_eV": {"r²SCAN": 0.27, "HSE06": 0.26, "PBEsol": 0.27}, "agreement_between_methods": "The three methods agree on the sign. They span 0.01 eV, or 4% of their mean size.", "parts_in_r²SCAN_eV": {"initial_state": 0.25, "screening": 0.02}, "alignment_and_images_included_in_r²SCAN_eV": 0.34, "reference_sites_in_r²SCAN": [{"neighbours": "3 O at 1.41 Å and 3 Mg at 2.44 Å", "Bader_charge_e": 2.36}]}, {"line": "Ga 2p", "atom": "Ga2", "which": "the defect's own Ga", "neighbours_in_r²SCAN": "6 O at 1.98 to 2.10 Å", "Bader_charge_in_r²SCAN_e": 1.92, "against": "the line of Ga_Mg(+1) in the same crystal", "shift_eV": {"r²SCAN": 0.05, "HSE06": 0.05, "PBEsol": 0.06}, "agreement_between_methods": "The three methods agree that it's within 0.1 eV of zero. They span 0.01 eV.", "parts_in_r²SCAN_eV": {"initial_state": 0.03, "screening": 0.02}, "alignment_and_images_included_in_r²SCAN_eV": 0.29, "reference_sites_in_r²SCAN": [{"neighbours": "6 O at 2.03 Å", "Bader_charge_e": 1.91}]}, {"line": "O 1s", "atom": "O5", "which": "the O whose bonds the defect changes most, or one of several such, which is on or near a site of its own, 1.4 Å from the nearest part of the defect", "neighbours_in_r²SCAN": "1 B at 1.41 Å and 4 Mg at 2.18 to 2.24 Å", "Bader_charge_in_r²SCAN_e": -1.67, "against": "the line of O in the perfect crystal", "shift_eV": {"r²SCAN": 2.66, "HSE06": 2.67, "PBEsol": 2.53}, "agreement_between_methods": "The three methods agree on the sign. They span 0.14 eV, or 5% of their mean size.", "parts_in_r²SCAN_eV": {"initial_state": 2.51, "screening": 0.15}, "alignment_and_images_included_in_r²SCAN_eV": 0.68, "reference_sites_in_r²SCAN": [{"neighbours": "6 Mg at 2.10 Å", "Bader_charge_e": -1.67}]}], "structure_in_r²SCAN": {"shape": "One B lies 0.91 Å from a 6-fold site of Mg, with 3 O at 1.41 Å and 3 Mg at 2.44 Å. One Ga lies on a 6-fold site of Mg, with 6 O at 1.98 to 2.10 Å. Those two atoms are 3.68 Å apart.", "largest_force_eV_per_Å": 0.02, "triplet_above_the_closed_shell_at_this_structure_and_k_point_eV": 5.81, "nearest_and_most_shifted_atoms": {"columns": "atom, x, y and z (Å from the defect's middle), Bader charge (e), and initial-state shift (eV; B 1s, Ga 2p, Mg 2p and O 1s) from its own site in the perfect crystal, or for one of the defect's own atoms from its reference", "rows": ["B1 1.286 0.272 1.285 +2.36 +0.25", "Ga2 -1.286 -0.272 -1.285 +1.92 +0.03", "O3 2.539 -0.176 0.833 -1.67 +2.49", "O4 0.833 -0.176 2.538 -1.67 +2.49", "O5 0.836 1.529 0.835 -1.67 +2.51", "O6 -1.457 -0.261 0.686 -1.55 +0.70", "O7 0.686 -0.261 -1.457 -1.55 +0.70", "O8 -1.340 -2.300 -1.340 -1.59 +1.11", "O9 -1.313 1.777 -1.313 -1.59 +1.25", "O10 -1.351 -0.259 -3.388 -1.60 +0.97", "O11 -3.389 -0.259 -1.349 -1.60 +0.95", "Mg12 2.970 1.950 0.747 +1.67 +1.01", "Mg13 0.749 1.951 2.971 +1.67 +1.01", "Mg14 2.967 -0.279 2.965 +1.67 +1.01", "O15 2.856 1.837 2.855 -1.67 +0.79", "O16 0.758 -2.499 0.758 -1.64 -0.14"]}, "references": {"B_Mg(+1)": "One B lies 0.91 Å from a 6-fold site of Mg, with 3 O at 1.41 Å and 3 Mg at 2.44 Å.", "Ga_Mg(+1)": "One Ga lies on a 6-fold site of Mg, with 6 O at 2.03 Å."}, "primitive_cell_Å": ["2.1019 -2.1019 0.0000", "-2.1019 0.0000 -2.1019", "2.1019 2.1019 0.0000"], "supercell_matrix": [[1, 4, 5], [-1, -2, 3], [3, -2, -1]], "nearest_image_Å": 12.6}, "run_times": ["r²SCAN relaxation in VASP, with core levels and a triplet's single point, 3 runs (160 atoms): 385 to 523 s each on 16 vCPUs (AMD EPYC, Intel Xeon).", "r²SCAN relaxation of the perfect cell in VASP, with core levels (160 atoms): 172 s on 16 vCPUs (AMD EPYC).", "r²SCAN single point in VASP, and its Bader charges in critic2, 4 runs (160 atoms): 252 to 447 s each on 16 vCPUs (AMD EPYC, Intel Xeon).", "r²SCAN single points without a core hole and with each, in VASP, from a semilocal warm-up, 4 runs (160 atoms): 284 to 880 s each on 16 vCPUs (AMD EPYC).", "HSE06 single point without a core hole, in VASP, from a semilocal warm-up, 4 runs (160 atoms): 666 to 890 s each on 16 vCPUs (AMD EPYC).", "HSE06 single point with a core hole, in VASP, from a semilocal warm-up, 6 runs (160 atoms): 479 to 867 s each on 16 vCPUs (AMD EPYC, Intel Xeon).", "PBEsol single points without a core hole and with each, in VASP, from a semilocal warm-up, 4 runs (160 atoms): 115 to 313 s each on 16 vCPUs (AMD EPYC, Intel Xeon).", "PBEsol single point without a core hole, in VASP, from a semilocal warm-up (160 atoms): 72 s on 16 vCPUs (AMD EPYC)."]}